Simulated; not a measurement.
{"formula": "V2O5", "space_group": "C2/c", "property": "relaxed structure and formation energy", "method": {"name": "r²SCAN", "program": "dft", "known_error": "On oxides and halides in our tests, it missed measured formation enthalpies by 0.07 eV per atom and volumes by 1% on average. Its competing phases and elements may have used one too. Put on one zero, their energies agreed within 0.13 meV per atom in nine of ten, but about one magnetic run in fifty ended in another state."}, "notes": ["A learned potential took the relaxation's first steps, and DFT finished it. No distortion of lower symmetry was looked for, except any that an order of spins or orbitals brings, so the crystal may be unstable against one.", "The hull is built from a list of measured and predicted phases of these elements, in the same method. Most of those were relaxed by a learned potential and then loosely by DFT, which in a few left the potential's cell as it was.", "In our tests the cohesive energies of 22 transition metals missed by 0.4 eV per atom on average, and a compound carries its elements' errors in proportion.", "A label such as O1 counts that element's sites, in the structure's order.", "The formation energy is relative to bcc V and O₂ molecules.", "A real form can lie above another if it is made at high pressure or temperature. DFT can also misrank two forms, as r²SCAN puts rutile above anatase, and hcp Co above bcc.", "The gap in r²SCAN is typically 20 to 30% too narrow, by our tests."], "values": {"formation_energy_eV_per_atom": -2.428, "energy_above_hull_meV_per_atom": 49, "cohesive_energy_eV_per_atom": 5.79, "band_gap_eV": 1.64, "gap_is_direct": false, "least_direct_gap_eV": 1.8, "density_g_per_cm3": 4.23, "volume_Å3_per_atom": 10.2, "magnetic_order": "none", "dimensions_of_bonding": 3, "is_polar": false, "nearest_neighbours_Å": {"V–O": 1.63}, "neighbours": {"V": "6 O (3 at 1.63 to 1.78 and 3 at 2.01 to 2.20 Å) [VO₆ octahedron, uneven bonds, angles 75 to 103°]", "O1": "2 V at 1.78 Å (142° apart)", "O2": "2 V at 1.63 and 2.08 Å (154° apart)", "O3": "3 V (1 at 1.77, 1 at 2.01 and 1 at 2.20 Å)"}, "shortest_distances_of_other_pairs_Å": {"V–V": 3.31}, "lowest_mixture_of_other_formulas": [{"formula": "V5O12", "space_group": "P2_1/c", "share_of_atoms": 0.971, "formation_energy_eV_per_atom": -2.481, "structure_is_from": "the Materials Project"}, {"formula": "O2", "space_group": "C2/m", "share_of_atoms": 0.029, "formation_energy_eV_per_atom": -0.028, "structure_is_from": "the Materials Project"}], "energy_above_that_mixture_meV_per_atom": -18}, "measured": ["Measured on V2O5 (Pmmn): band gap 2.1 eV.", "Measured on V2O5 (Pmmn): band gap 2.23 eV.", "Measured on V2O5 (Pmmn): cohesive energy 5.56 eV per atom.", "Measured on V2O5 (Pmmn): cohesive energy 5.68 eV per atom (atomization enthalpy at 298 K, from measured heats, thermochemical cycle).", "Measured on V2O5 (orthorhombic, Pmmn): cohesive energy 3802 kJ/mol (atomization energy at 0 K).", "Measured on V2O5 (Pmmn): density 3358 kg/m³.", "Measured on V2O5 (Pmmn): density 3.357 g/cm³.", "Measured on V2O5 (rhombic, Pmmn): density 3.357 g/cm³ (291 K).", "Measured on V2O5 (Pmmn): formation enthalpy -373 kcal/mol (298 K).", "Measured on V2O5 (Pmmn): formation enthalpy -1550 kJ/mol.", "Measured on V2O5 (orthorhombic, Pmmn): optical gap 2.2 eV (single crystal, optical absorption edge).", "Measured on V2O5 (Pmmn): smallest direct gap 2.3 eV (powder, diffuse reflectance).", "Measured on V2O5 (Pmmn): volume 12.65 Å³/atom (diffraction).", "Measured on V2O5 (Pmmn): volume 12.91 Å³/atom (diffraction).", "Measured on V2O5 (Pmmn): volume 12.80 Å³/atom (292 K, diffraction)."], "structure": {"cell": {"a": 11.847, "b": 4.647, "c": 5.344, "beta": 103.82}, "sites": [["V", "8f", 0.1413, 0.239, 0.2401], ["O", "4e", 0, 0.1146, 0.25], ["O", "8f", 0.1094, 0.4378, 0.9822], ["O", "8f", 0.2039, 0.0679, 0.6327]], "relaxed_in": "r²SCAN", "before_relaxation": {"source": "a calculated one from the Materials Project", "space_group": "C2/c", "cell": {"a": 12.051, "b": 4.724, "c": 5.392, "beta": 103.65}, "sites": [["V", "8f", 0.1429, 0.2403, 0.2473], ["O", "4e", 0, 0.1148, 0.25], ["O", "8f", 0.11, 0.4398, 0.9824], ["O", "8f", 0.2034, 0.0702, 0.6316]]}}, "notes_on_the_results": {"notes": ["Through its 6 O, V shares an edge with 1 V, and corners with 7 V (V–O–V 122 to 154°).", "The crystal lies 49 meV per atom above another structure of this formula, one from our own calculations in space group P4/n. That structure has a formation energy of −2.478 eV per atom and 12.6 Å³ per atom, and is listed with 14 atoms in its primitive cell. On its own mesh of k-points, that structure's gap is 1.5 eV in r²SCAN.", "Another structure of this formula, a measured one (COD 2020756) in space group Pmmn, lies 37 meV per atom below the crystal.", "The relaxed crystal is itself among the listed phases, one from the Materials Project, and the Materials Project or the COD lists a sample in its space group.", "No moments survive from a start with parallel spins.", "The band gap is indirect, from a point near k = (0.33, 0.02, −0.11) to a point near k = (0.9, 0, −0.2). The least direct gap lies at the zone-boundary point k = (1, 0, 0). Here k is in the reciprocal axes of the conventional cell."]}, "run_times": {"relaxation_and_ground_state": ["The learned potential PET-OMat, first guess at the structure, which DFT may not use (14 atoms): 9 s on 4 vCPUs (AMD EPYC).", "r²SCAN single point, 2 runs (14 atoms): 13 s (280 k-points) and 14 s (64 k-points, spin-polarised) on 4 vCPUs (AMD EPYC).", "r²SCAN relaxation (14 atoms, 64 k-points, 7 steps): 11 s on 4 vCPUs (AMD EPYC).", "r²SCAN single point with band energies (14 atoms, 64 k-points, bands at 149 k-points): 7 s on 16 vCPUs (AMD EPYC).", "r²SCAN single point with band energies, 2 runs (14 atoms, 64 k-points): 7 s (bands at 20 k-points) and 8 s (bands at 27 k-points) on 4 vCPUs (AMD EPYC).", "Together these used 6.0 vCPU-minutes."]}}